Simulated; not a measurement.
{"formula": "KCoTiS3", "space_group": "P2_1/m", "property": "refractive index and optical absorption", "method": {"name": "r²SCAN by independent particles, moved to HSE06's gap, without excitons, local fields, phonons or spin–orbit coupling", "program": "dft", "known_error": "We have no test on magnets, and in our tests on 54 other crystals with direct gaps over 1.2 eV, it missed the refractive index measured below the gap by 3% on average."}, "notes": ["HSE06 can open a false gap in a magnetic chalcogenide, pnictide or intermetallic compound of V, Cr, Fe, Co or Ni that is really a metal, or make a real gap far too wide: in one of our tests three times the measured one.", "The onsets share the error of HSE06's gap. In our tests on 44 magnetic insulators of 3d metals, HSE06 missed the measured gap, mostly an edge of absorption, by 0.7 eV on average, and was usually too wide.", "Coordinates of k are in the reciprocal axes of the conventional cell.", "The remaining notes are on the crystal's structure and ground state.", "r²SCAN's large moments can open a gap in a chalcogenide or pnictide of Fe, Co or Ni that is really a metal, as FeSe is, though a real gap may also be over twice as wide.", "r²SCAN can choose the wrong magnetic order, or give one to a crystal that really has none."], "caution": "Some of these results are doubtful; see the notes after them.", "structure": {"cell": {"a": 8.294, "b": 3.568, "c": 9.106, "beta": 113.16}, "sites": [["K", "2e", 0.2325, 0.25, 0.2504], ["Co", "2e", 0.0788, 0.25, 0.61], ["Ti", "2e", 0.6876, 0.25, 0.16], ["S", "2e", 0.1213, 0.25, 0.867], ["S", "2e", 0.528, 0.25, 0.8606], ["S", "2e", 0.7802, 0.25, 0.4473]], "relaxed_in": "r²SCAN", "starting_structure": "a calculated one from the Alexandria database"}, "values": {"refractive_index_at_long_wavelengths": 3.09, "electronic_permittivity": 9.81, "refractive_index_at_589_nm": 2.94, "refractive_index_at_589_nm_by_polarisation": {"along b": 2.73, "at 49° from a": 3.4, "at 26° from c": 2.66}, "birefringence_at_long_wavelengths": 1.188, "birefringence_at_589_nm": 0.747, "abbe_number": null, "onset_of_direct_absorption_at_1_per_μm_eV": 1.0, "onset_above_band_gap_eV": 0.12, "onset_of_direct_absorption_at_10_per_μm_eV": 1.59, "direct_absorption_at_589_nm_per_μm": 30, "efficiency_of_an_ideal_solar_cell_0.5_μm_thick_by_direct_absorption_percent": 26.3}, "ground_state": {"method": "r²SCAN", "program": "dft", "energy_above_hull_meV_per_atom": 0, "magnetic_order": "antiferromagnetic"}, "notes_on_the_results": {"notes": ["Every transition is moved up by 0.52 eV, which makes the least direct gap 1.00 eV, as in HSE06. The band gap in HSE06 is 0.88 eV, and without phonons nothing is absorbed between the two.", "The transition across r²SCAN's least direct gap, at a point near k = (0.1, 0, 0.23), is weak: its Kane energy 2|p|²/m is 0.08 eV, as a mean over polarisations. The first transition at that point whose mean Kane energy is 1 eV or more lies 2.24 eV higher.", "The polarisations' onsets lie close together: their spread, from where one reaches 1 per μm to where all do, is 0.07 eV.", "Up to 8 eV, the mean ε₂, smoothed by 0.1 eV, has peaks of 9.4 at 2.1 eV and 5.7 at 5.3 eV.", "Light of 589 nm lies above the direct gap, so the index there is the real part of a complex one, which we haven't tested and which can change fast with the wavelength. The mean index doesn't rise from 656 nm to 486, where it is 3.62 and 2.68, so it has no Abbe number.", "The mean indices, the absorption, its onsets and the efficiency are from n and k averaged over the three principal polarisations, whose permittivities are the eigenvalues of the complex tensor. The electronic permittivity is the mean of those eigenvalues in the static limit, and so needn't be the mean index squared. At 589 nm the three polarisations have indices of 2.63, 2.73 and 3.47, and coefficients 4πk/λ of 4.3, 35 and 52 per μm. The principal polarisations aren't all linear here, so their indices differ from those of linear ones, which give the birefringence. Where the polarisations differ much, a real film or powder can be far from their mean, depending on its grains' size and orientation.", "Sunlight (AM1.5G) offers 52.1 mA/cm² above the band gap of 0.88 eV, of which a film 500 nm thick on a mirror, with no reflection at its front, absorbs 48.1 by direct transitions. With only the radiative loss of a perfect absorber with that gap, a film's efficiency would be 26.3%. That is as uncertain as the absorption near the edge.", "The shift exceeds the gap that it corrects, so the strength of the absorption near the edge is uncertain. Where that absorption is strong, the index is uncertain too, even at long wavelengths. In a magnet one shift for all transitions is crude, and those within an ion's own shell, which colour many such crystals, are missing.", "The remaining notes are on the crystal's structure and ground state.", "Against the structure on which the magnetic orders were first compared, the lowest one's relaxation shifts atoms by up to 0.09 Å."]}, "run_times": {"this_property": ["HSE06 single point with band energies, 2 runs (12 atoms, 48 k-points, bands at 6 k-points, spin-polarised): 2.1 to 2.6 min each on 16 vCPUs (Intel Xeon).", "PBEsol+U single point, 2 runs (12 atoms, 12 k-points, spin-polarised): 13 to 22 s each on 4 vCPUs (Intel Xeon).", "PBEsol+U search for the lowest filling of the orbitals (12 atoms, 12 k-points, spin-polarised, light settings): 75 s on 4 vCPUs (Intel Xeon).", "r²SCAN single point with independent-particle optics (12 atoms, 168 k-points, 124 bands, k·p interpolation between the k-points, spin-polarised): 90 s on 16 vCPUs (Intel Xeon).", "r²SCAN single point with independent-particle optics (12 atoms, 168 k-points, 1 k-point for the optics, 36 empty bands, spin-polarised): 2.3 min on 16 vCPUs (Intel Xeon).", "Together these used 2.4 vCPU-hours."]}}